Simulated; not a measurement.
{"formula": "LaYNi3", "space_group": "Cmcm", "property": "plasma frequency and Fermi velocity", "method": {"name": "r²SCAN", "program": "The DFT code and BoltzTraP2 26.3.1", "known_error": "In our tests on 28 metals, its plasma frequencies missed the measured ones by 13% in the median and were mostly too high, most of all in the magnets Fe and FeSn, at 1.7 and 2.6 times the measured."}, "notes": ["BoltzTraP2 interpolated the bands from 8523 irreducible k-points. The sums over the Fermi surface are at 300 K, without spin–orbit coupling. The plasma frequency is Drude's, unscreened. All electrons are taken to have one mean free path λ, which isn't calculated. Correlations that make electrons heavier are left out.", "These are the figures of the magnetic order that is given, and can change much with that order."], "caution": "The crystal's structure or ground state is in some doubt; see the notes after the results.", "values": {"plasma_frequency_eV": 2.43, "rms_fermi_velocity_1e5_m_per_s": 2.18, "resistivity_times_mean_free_path_1e-16_ohm_m2": 21.8, "lowest_plasma_frequency_eV": 1.56, "highest_plasma_frequency_eV": 2.89, "resistivity_times_mean_free_path_along_best_axis_1e-16_ohm_m2": 15.2, "resistivity_times_mean_free_path_along_worst_axis_1e-16_ohm_m2": 45.1}, "structure": {"cell": {"a": 3.997, "b": 24.258, "c": 4.01}, "sites": [["La", "4c", 0, 0.0721, 0.25], ["Y", "4c", 0, 0.7954, 0.25], ["Ni", "4c", 0, 0.3773, 0.25], ["Ni", "4c", 0, 0.4744, 0.25], ["Ni", "4c", 0, 0.6753, 0.25]], "relaxed_in": "r²SCAN", "starting_structure": "a calculated one from the Alexandria database"}, "ground_state": {"method": "r²SCAN", "program": "dft", "energy_above_hull_meV_per_atom": 23, "magnetic_order": "antiferromagnetic", "kind_of_order_is_decided_in_this_method": false}, "notes_on_the_results": {"notes": ["The plasma frequency is 2.89 eV along c, 2.64 along a and 1.56 along b, with a root mean square of 2.43. On their own k-mesh, these sums have 0.92 states per eV and atom at the Fermi level.", "The resistivity times λ is 15.2 × 10⁻¹⁶ Ω m² along c, 20.0 along a and 45.1 along b, with a harmonic mean of 21.8.", "The remaining notes are on the crystal's structure and ground state.", "The magnetic order is undecided, since the lowest states are too close to rank with confidence. Only some starts reach its moments, and DFT often gives such a metal moments that the real one lacks, so this one's may not be real."]}, "run_times": {"this_property": ["r²SCAN single point with band energies, 61 runs (20 atoms, 264 k-points, spin-polarised): from 68 s (bands at 59 k-points) to 2.4 min (bands at 267 k-points) on 16 vCPUs, summing to 1.9 h.", "BoltzTraP2, band interpolation and Boltzmann transport, 5 runs (20 atoms, 24 bands): from 5 s (162 irreducible k-points) to 55 s (2,976 irreducible k-points) on 4 vCPUs (Intel Xeon), summing to 83 s.", "BoltzTraP2, band interpolation and Boltzmann transport (20 atoms, 24 bands, 8,523 irreducible k-points): 2.9 min on 32 vCPUs (AMD EPYC).", "Together these used 32 vCPU-hours."]}}